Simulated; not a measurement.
{"formula": "Bi2O3", "space_group": "P-42_1c", "property": "lattice thermal conductivity", "of": {"temperature_K": 600}, "method": {"name": "the phonons' Boltzmann equation with three-phonon, four-phonon and isotope scattering, and wave-like tunnelling between branches, on forces from r²SCAN", "program": "The DFT code, phono3py 4.13 and FourPhonon 1.3, with our own scripts for the force constants", "known_error": "In our tests near 300 K, some in PBEsol, crystals that were too anharmonic for this method or had imaginary modes came out at 0.3 to 4 times the measured value."}, "notes": ["Wavevectors q are in the reciprocal axes of the conventional cell.", "The vibrations are calculated without spin–orbit coupling, which can shift them with such heavy atoms.", "The remaining notes are on the crystal's structure and ground state.", "A real form can lie above another if it is made at high pressure or temperature. DFT can also misrank two forms, as r²SCAN puts rutile above anatase, and hcp Co above bcc.", "With spin–orbit coupling a gap in r²SCAN is usually too narrow, so it needn't be nearer the real one than the gap without."], "caution": "Some of these results are doubtful; see the notes after them.", "values": {"conductivity_W_per_m_K": null}, "structure": {"cell": {"a": 7.851, "c": 5.637}, "sites": [["Bi", "8e", 0.0271, 0.2586, 0.243], ["O", "4d", 0, 0.5, 0.4018], ["O", "8e", 0.1794, 0.2111, 0.5467]], "relaxed_in": "r²SCAN", "starting_structure": "a measured one from the Crystallography Open Database"}, "ground_state": {"method": "r²SCAN", "program": "dft", "energy_above_hull_meV_per_atom": 8, "magnetic_order": "none"}, "notes_on_the_results": {"notes": ["The conductivity isn't settled, since at 600 K the calculated widths of its phonons are on average 12.9% of their frequencies, and we trust this perturbation theory only up to 8%. The fitted force constants give no imaginary phonon.", "The solution itself came to 0.89 W/(m K), as a mean over directions. That and the figures below may be far off, and count as no values. In our tests, crystals that were too anharmonic mostly came out at 0.4 to 0.9 times their measured conductivities, but CuI at 4 times. The force constants were fitted to the forces in 70 randomly displaced supercells, with Born charges found by perturbation theory with r²SCAN.", "By direction, the solution came to 0.89 W/(m K) in the plane of a and b, and 0.90 along c.", "The heat capacity is 2.28 MJ/(m³ K). In displacements as large as classical thermal motion's, the cubic forces are 23% of the harmonic ones. The strongest bonds set that figure, which says little of a loosely held atom. Over all the modes, most of which carry little heat, the phonons' widths are on average 12.9% of their frequencies. Four-phonon collisions make 27% of the scattering of those that carry the heat.", "Half of the heat is carried by phonons below 33 cm⁻¹, and nine tenths below 411, in a spectrum that reaches 649. Half is carried by free paths of over 3.1 nm, in modes that hold 1.3% of the heat capacity. Half is carried by phonons that are faster than 1.7 km/s, and half by those that live longer than 2.4 ps. These medians follow whichever modes still carry the heat, so more scattering can raise them.", "By frequency, in steps of 100 cm⁻¹ from zero, the shares of the heat are 70, 10, 3, 6, 3 and 6%, with 1% above 600. By branch, counted from the lowest at each wavevector, the first 6 carry 19, 24, 14, 4, 2 and 1%, and the other 54 together 37%.", "These are the 8 modes with the largest shares of the heat on this mesh of 441 wavevectors, each with its number of equivalent wavevectors, its frequency, speed and lifetime, and their joint share: branch 2 at q = (1/7, 0, 0), ×4, 11 cm⁻¹, 1.8 km/s, 37 ps, 6.0%; branch 1 at q = (1/7, 0, 0), ×4, 11 cm⁻¹, 1.7 km/s, 22 ps, 3.5%; branch 2 at q = (1/7, 0, 1/9), ×8, 16 cm⁻¹, 1.7 km/s, 12 ps, 3.5%; branch 3 at q = (1/7, 0, 1/9), ×8, 24 cm⁻¹, 2.3 km/s, 5.3 ps, 2.7%; branch 1 at q = (1/7, 0, 1/9), ×8, 16 cm⁻¹, 1.7 km/s, 9.9 ps, 2.7%; branch 3 at q = (0, 0, 1/9), ×2, 18 cm⁻¹, 2.6 km/s, 12 ps, 2.2%; branch 2 at q = (1/7, 1/7, 1/9), ×8, 19 cm⁻¹, 1.6 km/s, 10 ps, 2.2%; branch 3 at q = (1/7, 0, 0), ×4, 16 cm⁻¹, 2.3 km/s, 7.5 ps, 2.1%. The modes nearest Γ also stand for the longer waves that the mesh misses, so their shares, and those of the lowest frequencies, depend on the mesh. The four-phonon rates are sampled at random, so the lifetime and share of a mode that is scattered mostly that way can be far off.", "It would be 16% higher without four-phonon scattering, the same with one isotope of each element, and the same by relaxation times, which treat every collision as resisting the flow. Tunnelling between modes gives 59% of it, or 0.53 W/(m K), which is left out of the shares of the heat above. Tunnelling isn't calculated again for any figure in grains, with one isotope or without four-phonon scattering. Our own correction for the longest sound waves, which phono3py's mesh samples poorly, gives 5% of the conductivity. In grains of 100 nm, whose walls scatter every phonon, it is 0.85 W/(m K), or 96% as much.", "At 600 K its phonons are strongly damped. Heat then also shifts their frequencies, which is left out, and can change the value by a third or more.", "A separate calculation of its harmonic spectrum, by frozen waves, found no imaginary mode at its own wavevectors.", "The remaining notes are on the crystal's structure and ground state.", "The crystal lies 8 meV per atom above another structure of this formula, a measured one (COD 1526458) in space group P2_1/c.", "Without spin–orbit coupling, a wide gap in r²SCAN of an oxide of Bi is typically within about 10% of the measured edge of absorption."]}, "run_times": {"this_property": ["Drawing of randomly displaced supercells: 2 s on 4 vCPUs (AMD EPYC).", "r²SCAN single point, 64 runs: from 8 s (100 atoms, 2 k-points) to 38 s (100 atoms, 2×2×2 k-mesh) on 16 vCPUs (AMD EPYC), summing to 16 min.", "r²SCAN single point, 10 runs: from 19 s to 27 s (both of those: 80 atoms, 2 k-points) on 4 vCPUs (AMD EPYC), summing to 3.7 min.", "r²SCAN DFPT permittivity and Born charges with their ground state (20 atoms, 48 k-points, further k-points of its own for the field's response): 30 s on 16 vCPUs (AMD EPYC).", "phono3py and FourPhonon, phonon Boltzmann transport with three-phonon scattering and randomly sampled four-phonon processes, after a fit of force constants to given forces (20 atoms, 441 three-phonon q-points): 4.8 min on 16 vCPUs (Intel Xeon).", "Together these used 6.0 vCPU-hours."]}}